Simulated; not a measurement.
{"formula": "SrZn2O3", "space_group": "Immm", "property": "refractive index and optical absorption", "method": {"name": "r²SCAN by independent particles, moved to HSE06's gap, without excitons, local fields, phonons or spin–orbit coupling", "program": "dft", "known_error": "In our tests on 54 crystals with direct gaps over 1.2 eV, it missed the refractive index measured below the gap by 3% on average, while Abbe numbers were about a quarter too high, and absorption near the edge was often only half the measured."}, "notes": ["The onsets share the error of HSE06's gap. In our tests on 31 oxides and halides of Zn, Cd, Ga, In, Ge, Sn or Sb, HSE06's gap was nearly always narrower than the measured one, by 0.55 eV on average.", "The remaining notes are on the crystal's structure and ground state.", "The gap of an oxide of Zn, Cd, In or tetravalent Sn in r²SCAN is often half the real one."], "caution": "Some of these results are doubtful; see the notes after them.", "structure": {"cell": {"a": 3.322, "b": 4.261, "c": 10.431}, "sites": [["Sr", "2a", 0, 0, 0], ["Zn", "4i", 0, 0, 0.3119], ["O", "2c", 0.5, 0.5, 0], ["O", "4j", 0.5, 0, 0.1986]], "relaxed_in": "r²SCAN", "starting_structure": "a calculated one from the Open Quantum Materials Database"}, "values": {"refractive_index_at_long_wavelengths": 1.95, "electronic_permittivity": 3.79, "refractive_index_at_589_nm": 1.99, "refractive_index_at_589_nm_by_polarisation": {"along a": 1.97, "along b": 1.99, "along c": 2.01}, "birefringence_at_long_wavelengths": 0.035, "birefringence_at_589_nm": 0.037, "abbe_number": 29, "onset_of_direct_absorption_at_1_per_μm_eV": 3.72, "onset_above_band_gap_eV": 0.73, "onset_of_direct_absorption_at_10_per_μm_eV": 4.68, "direct_absorption_at_589_nm_per_μm": 0, "efficiency_of_an_ideal_solar_cell_0.5_μm_thick_by_direct_absorption_percent": 0.4}, "ground_state": {"method": "r²SCAN", "program": "dft", "energy_above_hull_meV_per_atom": 33, "magnetic_order": "none"}, "notes_on_the_results": {"notes": ["Every transition is moved up by 1.12 eV, which makes the least direct gap 3.65 eV, as in HSE06. The band gap in HSE06 is 2.99 eV, and without phonons nothing is absorbed between the two.", "The transition across r²SCAN's least direct gap, at Γ, is allowed: its Kane energy 2|p|²/m is 1.8 eV, as a mean over polarisations (5.4 along a, 0.00 along b and 0.00 along c).", "Some polarisation reaches 1 per μm at 3.66 eV, and at 4.09 eV all of them do, a spread of 0.43 eV. By axis, it is first reached at 3.66 eV along a, 4.09 eV along b and 3.82 eV along c.", "Up to 11 eV, the mean ε₂, smoothed, has a peak of 3.7 at 8.9 eV.", "Sunlight (AM1.5G) offers 1.9 mA/cm² above the band gap of 2.99 eV, of which a film 500 nm thick on a mirror, with no reflection at its front, absorbs 0.2. With only the radiative loss of a perfect absorber with that gap, a film's efficiency would be 0.4%. That counts only direct absorption. With so indirect a gap a real film also absorbs with a phonon's help, as silicon does, and could be far more efficient."]}, "run_times": {"this_property": ["HSE06 single point with band energies (6 atoms, 144 k-points, bands at 1 k-point): 23 s on 16 vCPUs (AMD EPYC).", "r²SCAN single point with independent-particle optics, 2 runs (6 atoms, 240 k-points): 3 s (1 k-point for the optics, 15 empty bands) and 31 s (23 empty bands) on 4 vCPUs (AMD EPYC).", "Together these used 8.4 vCPU-minutes."]}}